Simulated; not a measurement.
{"formula": "CaMgSi", "space_group": "P2_1/m", "property": "elastic stiffness", "method": {"name": "r²SCAN, from the stresses under strains of about 1% with the atoms relaxed, at 0 K", "program": "dft", "known_error": "In our tests of r²SCAN on semiconductors and insulators without moments, the bulk modulus was typically 6% from the measured one (167 crystals), and the shear modulus 4%, mostly too high (57). The strained cells have tetrahedra with Blöchl's correction."}, "notes": ["The constants are the independent ones, in Voigt's notation, with x along a and y in the plane of a and b.", "The first three moduli are a polycrystal's, as Hill's means of Reuss's and Voigt's bounds, and they give the sound speeds and the Debye temperature. The hydrostatic bulk modulus is a single crystal's, in the limit of zero pressure. The minimum conductivity is Cahill's estimate of what vibrations alone would carry in the same solid fully disordered, at high temperature, and isn't the crystal's.", "An elastically stable crystal can still have unstable vibrations."], "caution": "The crystal's structure or ground state is in some doubt; see the notes after the results.", "structure": {"cell": {"a": 7.334, "b": 4.431, "c": 12.625, "beta": 90.17}, "sites": [["Ca", "2e", 0.0074, 0.25, 0.2959], ["Ca", "2e", 0.5207, 0.25, 0.3779], ["Ca", "2e", 0.6494, 0.25, 0.0859], ["Mg", "2e", 0.0147, 0.25, 0.908], ["Mg", "2e", 0.1488, 0.25, 0.5405], ["Mg", "2e", 0.6497, 0.25, 0.7909], ["Si", "2e", 0.2268, 0.25, 0.0906], ["Si", "2e", 0.2773, 0.25, 0.7505], ["Si", "2e", 0.7709, 0.25, 0.5778]], "relaxed_in": "r²SCAN", "starting_structure": "a calculated one from the Alexandria database"}, "values": {"bulk_modulus_GPa": 53.2, "shear_modulus_GPa": 45.7, "young_modulus_GPa": 107, "poisson_ratio": 0.17, "elastically_stable": true, "elastic_constants_GPa": {"C11": 113, "C12": 24.5, "C13": 21.4, "C22": 116, "C23": 27.3, "C33": 104, "C44": 48.7, "C55": 43.8, "C66": 49.9, "C15": -2.5, "C25": 1.2, "C35": 0.5, "C46": 0.7}, "density_g_per_cm3": 2.25, "hydrostatic_bulk_modulus_GPa": 53.1, "bulk_modulus_bounds_GPa": [53.1, 53.3], "shear_modulus_bounds_GPa": [45.5, 45.8], "universal_anisotropy_index": 0.04, "bulk_over_shear_modulus": 1.17, "young_moduli_along_x_y_z_GPa": [105, 106, 95.4], "linear_compressibilities_along_x_y_z_per_TPa": [6.34, 5.67, 6.82], "longitudinal_sound_speed_km_per_s": 7.13, "transverse_sound_speed_km_per_s": 4.51, "mean_sound_speed_km_per_s": 4.96, "debye_temperature_K": 521, "minimum_lattice_thermal_conductivity_W_per_m_K": 1.1}, "ground_state": {"method": "r²SCAN", "program": "dft", "energy_above_hull_meV_per_atom": 8, "magnetic_order": "none"}, "notes_on_the_results": {"notes": ["The remaining notes are on the crystal's structure and ground state.", "The crystal lies 8 meV per atom above another structure of this formula, a measured one (COD 4000954) in space group Pnma.", "In r²SCAN, a gap as narrow as this crystal's is often half the real one, or less."]}, "run_times": {"this_property": ["r²SCAN relaxation in a fixed cell for the elastic constants, 8 runs (18 atoms, 810 k-points): from 42 s to 95 s (both of those: 3 steps) on 16 vCPUs (AMD EPYC), summing to 8.6 min."]}}